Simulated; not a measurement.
{"formula": "Ba3As2S8", "space_group": "R-3m", "property": "effective masses", "method": {"name": "r²SCAN+rVV10 without spin–orbit coupling or phonons, as the bare bands' conductivity masses, averaged over each edge's carriers at 300 K", "program": "The DFT code and BoltzTraP2 26.3.1", "known_error": "In our tests against HSE06 with spin–orbit coupling, r²SCAN's mean masses were 8% off for the electrons of 12 semiconductors and 13% off for the holes of nine, which were mostly too light."}, "notes": ["A carrier's mass is the harmonic mean over directions.", "The distance to the next band is the least at one k-point, among the states within 0.1 eV of the edge.", "The remaining notes are on the crystal's structure and ground state.", "The gap in r²SCAN+rVV10 is typically 20 to 30% too narrow, by our tests."], "values": {"electron_mass_mₑ": 0.3, "electron_masses_by_direction_mₑ": {"in the ab plane": 0.25, "along c": 0.53}, "electron_density_of_states_mass_mₑ": 0.31, "effective_density_of_conduction_states_at_300_K_per_cm3": 4.3e+18, "conduction_bottom_at": "Γ", "distance_to_the_next_conduction_band_eV": 0.1, "hole_mass_mₑ": 0.99, "hole_masses_by_direction_mₑ": {"in the ab plane": 0.69, "along c": 7.2}, "hole_density_of_states_mass_mₑ": 1.9, "effective_density_of_valence_states_at_300_K_per_cm3": 6.7e+19, "valence_top_at": "Γ", "distance_to_the_next_valence_band_eV": 0.01}, "structure": {"cell": {"a": 6.718, "c": 26.252}, "sites": [["Ba", "3a", 0, 0, 0], ["Ba", "6c", 0, 0, 0.2119], ["As", "6c", 0, 0, 0.4095], ["S", "6c", 0, 0, 0.3278], ["S", "18h", 0.1578, 0.8422, 0.1028]], "relaxed_in": "r²SCAN+rVV10", "starting_structure": "a calculated one from the Open Quantum Materials Database"}, "ground_state": {"method": "r²SCAN+rVV10", "program": "dft", "energy_above_hull_meV_per_atom": 42, "magnetic_order": "none"}, "notes_on_the_results": {"notes": ["The remaining notes are on the crystal's structure and ground state.", "The crystal lies 42 meV per atom above another structure of this formula, one built by analogy with a form of Ba₃P₂S₈, in space group P2_1/c."]}, "run_times": {"this_property": ["r²SCAN+rVV10 single point with band energies (13 atoms, 36 k-points, bands at 28 k-points): 19 s on 4 vCPUs (Intel Xeon).", "r²SCAN+rVV10 single point with band energies, 5 runs (13 atoms, 36 k-points): from 8 s (bands at 116 k-points) to 20 s (bands at 320 k-points) on 16 vCPUs, summing to 64 s.", "BoltzTraP2, band interpolation and Boltzmann transport (13 atoms, 10 bands, 287 irreducible k-points): 11 s on 4 vCPUs (AMD EPYC).", "Together these used 19 vCPU-minutes."]}}